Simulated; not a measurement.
{"formula": "La3AuSn3", "space_group": "C2/m", "property": "orbital make-up of the electronic states", "method": {"name": "r²SCAN, with Löwdin's projections of the states", "program": "our DFT code", "known_error": "In our tests on 61 crystals, our DFT code and VASP agreed within 0.05 eV on a centre and 1 point on a share nine times in ten, but another choice of orbitals often changes a share by 10 to 60% of itself, and typically moves a centre by 0.1 eV, or by 0.3 for an early metal's d and 0.7 for a metal's p."}, "notes": ["Our DFT code projects the states on free atoms' orbitals, made orthogonal by Löwdin's method, and our own script averages over energy, so counts and shares are approximate.", "A shell's centre is the mean energy of the middle 80% of its filled states, over all its element's atoms, and its marks are the means around their 10% and 90% points. Its count includes its share of the bonds, so a formally empty shell has one too.", "Energies are from the Fermi level, and states are counted down to −12 eV, or −17 for La 5d, Sn 5s and Sn 5p. A shell may have gaps between its marks, so its centre is a mean and needn't be a level. Weight in a distant band can pull a mark far out, and the centre too.", "Densities of states are of both spins, and are converged to about 5%, except beside narrow peaks and in dips. Those at the Fermi level are averaged over about 0.1 eV, so beside a steep edge they take in its tail.", "The rest of the states lies in shells that aren't named, such as most elements' outer s, or in no orbital, as between the atoms. Most metals' empty p shells aren't projected on, so their neighbours' counts and shares take in part of that weight.", "The d shell of La is wide enough to take in part of the neighbours' states, so its weight in the filled states and at the Fermi level can be too high.", "The f shell of La is empty in the free atom, so its count is mixed in from other states, and its weight in the filled states and at the Fermi level depends much on the projection.", "These states are calculated without spin–orbit coupling, which would split Au 5d and Sn 5p."], "structure": {"cell": {"a": 11.798, "b": 4.753, "c": 15.646, "beta": 110.07}, "sites": [["La", "4i", 0.0329, 0, 0.383], ["La", "4i", 0.0984, 0, 0.9228], ["La", "4i", 0.241, 0, 0.2304], ["Au", "4i", 0.2614, 0, 0.6112], ["Sn", "4i", 0.3597, 0, 0.4579], ["Sn", "4i", 0.3748, 0, 0.9237], ["Sn", "4i", 0.4733, 0, 0.7676]], "relaxed_in": "r²SCAN", "starting_structure": "a calculated one from the Alexandria database"}, "values": {"filled_shells": {"La 5d": {"electrons_per_atom": 2.2, "centre_eV": -1.87, "lower_mark_eV": -6.4, "upper_mark_eV": -0.2}, "La 4f": {"electrons_per_atom": 0.1, "centre_eV": -1.54, "lower_mark_eV": -4.9, "upper_mark_eV": -0.2}, "Au 5d": {"electrons_per_atom": 9.6, "centre_eV": -4.97, "lower_mark_eV": -5.7, "upper_mark_eV": -4.0}, "Sn 5s": {"electrons_per_atom": 1.4, "centre_eV": -7.38, "lower_mark_eV": -8.8, "upper_mark_eV": -3.9}, "Sn 5p": {"electrons_per_atom": 2.8, "centre_eV": -2.17, "lower_mark_eV": -5.3, "upper_mark_eV": -0.8}}, "states_at_the_fermi_level_per_eV_per_atom": 0.46, "mean_states_per_eV_per_atom_in_ranges_from_the_fermi_level": {"−1.5 to 0 eV": 0.66, "−0.3 to 0 eV": 0.75, "0 to 0.3 eV": 0.64, "0 to 1.5 eV": 0.77}, "shares_at_the_fermi_level_percent": {"La 5d": 65, "Sn 5p": 21, "La 4f": 6, "Au 5d": 2, "Sn 5s": 1, "the rest": 6}, "states_at_the_fermi_level_per_eV_per_atom_of_its_element": {"La 5d": 0.7, "La 4f": 0.061, "Au 5d": 0.057, "Sn 5s": 0.015, "Sn 5p": 0.22}}, "ground_state": {"method": "r²SCAN", "program": "our DFT code", "energy_above_hull_meV_per_atom": 27, "magnetic_order": "none"}, "notes_on_the_results": {"notes": ["Within 1.5 eV of the Fermi level the density of states, per eV and atom and averaged over about 0.1 eV, is highest (1.65) at the upper end of that range. Within 1.5 eV of the Fermi level it is lowest (0.31) at −0.60 eV."]}, "run_times": {"this_property": ["Our DFT code, r²SCAN single point with density of states (14 atoms, 8×8×8 k-mesh, 15×15×15 k-mesh for the density of states): 5.2 min on 16 vCPUs (AMD EPYC)."]}}